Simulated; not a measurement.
{"step": "Hf(CH3O)(MeCp)2* → Hf(MeCp)2* + CH3O*", "abbreviations": {"MeCp": "methylcyclopentadienyl, C6H7"}, "face": "HfN(100)", "about": "Part of a network of reactions for the thermal atomic layer deposition of HfN on itself. The slab was cut from the crystal at rev-vdW-DF2's lattice (a = 4.529 Å), and is 6.9 Å thick, with its lowest 50% of atoms held and Hf and N outermost. In rev-vdW-DF2 it had the lowest surface energy of 6 endings with the film's own formula, of 6 low-index faces that aren't polar, each in its smallest cell. In rev-vdW-DF2's tests of this slab with Cl, CO and an adatom, a finer k-mesh than the energies' moved an energy of adsorption by up to 0.02 eV (1.1%), a wider cell (where the site was the same) by 0.01 eV (0.6%), and more held layers by 0.07 eV (3.0%), where the percentages are of those energies' mean size. Its low work function can bring the program's warning of density in the vacuum, but 7.5 Å more vacuum moved the energies of NH₃, NH₂ and Br by at most 0.001 eV (0.1% of their binding). Vibrations are taken on a rigid slab, so by the reduced mass the stretch of a bond to one of its N, other than H's, can be a quarter or more too low.", "method": "Plane-wave PAW DFT in our DFT code. rev-vdW-DF2 made the structures and vibrations, from starts that learned potentials proposed, and r²SCAN+rVV10, optB88-vdW and RPBE are single points on those structures. optB88-vdW is close kin to rev-vdW-DF2, so their agreement shows little, and RPBE has no dispersion, so it binds large fragments too weakly. A star marks what is adsorbed. Each fragment is alone in its cell on a clean face, where a film that grows is crowded and rough. Energies are electronic, with no zero-point energy unless they say so. The slab is Hf60N60, with its lowest 60 atoms held, in a cell of 1.54 nm² by 27.5 Å, with a dipole correction. Its k-mesh is 2×2 shifted for structures and 3×3 shifted for energies, which are extrapolated from a Gaussian smearing of 0.2 eV. Each energy had a search for lower electronic states. rev-vdW-DF2's also tested for a magnet, and the other methods have spin only where it found one. Wavenumbers are with the slab held still, so by the reduced mass the stretch of a bond to one of its atoms is too low, by up to about half where that atom is much the lighter. Reactants and products are each at their lowest found, and apart, from runs that aren't among those timed here. Atoms count as bonded within 1.22 times the sum of their covalent radii plus 0.1 Å, and hollows of different stacking aren't told apart.", "search": "The learned potential PET-MAD began 18 scans and 40 guesses with the bonds half made, and refined the lowest, which it also tried at 24 other places. Another learned potential climbed from 32 copies of the lowest tops. DFT tried 4 of the lowest paths, and a lower one may exist. Moves between sites and conformers are taken to be faster than the step. One calculator jumped between all these structures, which is the likely cause of any warning on its trajectory's energy.", "known_errors": ["Against 15 barriers of small molecules on Ru, Rh, Ir and NiAl, derived from measurements (three are those of functionals that match molecular beams, one of them RPBE), the mean absolute error was 0.41 eV (46% of the mean size) in rev-vdW-DF2, 0.50 (55%) in r²SCAN+rVV10, 0.35 (39%) in optB88-vdW and 0.16 (18%) in RPBE. On average rev-vdW-DF2 put the 7 from the gas 0.56 eV (77%) too low, the 5 splittings on the surface 0.29 eV (31%) too low and the 3 recombinations 0.28 eV (22%) too high. In rev-vdW-DF2, 29 differences between them of over 0.2 eV (0.87 on average) were 58% off, and 86% had the right sign. So rev-vdW-DF2 missed our pass mark (0.2 eV and 25%, with differences under 50% off and 85% right in sign). RPBE met it. Trends between faces are barely tested. No measured case had a halogen, a precursor or a large ligand, or was on Mo or a silicide.", "In all 26 whole reactions that were checked against tabulated enthalpies (of metal halides, carbonyls and RuO₄), all four methods put the way from the gaseous precursor to the film too far uphill, by a mean 1.6 to 1.9 eV a molecule (47% to 57% of the mean size). Their spread doesn't show this error, and how it's shared among the steps is unknown.", "A random 162 steps were searched again on PET-MAD alone, about three times as hard and from another seed. In rev-vdW-DF2 its top was over 0.1 eV lower (about 14% of a typical barrier) in 24, and that much higher in 11. Only 10 of the lower ones were converged saddles that lead to the products, and those were at most 0.5 eV lower.", "As a test of the program alone, VASP made r²SCAN+rVV10 single points on the same structures for 1099 steps of smaller fragments without spin. Its barriers differed from our DFT code's by a mean 0.004 eV (0.6% of their mean size), and by at most 0.03."], "outcome": "The top is a saddle that was converged on DFT's forces, with a negative curvature along its mode. DFT relaxations from its two sides gave the structures before and after it. Those could stop at 0.05 eV/Å, so either may be a shelf and no true minimum.", "top_above_the_reactants_eV": {"r²SCAN+rVV10": 1.1, "optB88-vdW": 1.04, "RPBE": 0.8}, "reaction_energy_eV": {"r²SCAN+rVV10": 0.3, "optB88-vdW": 0.33, "RPBE": -0.18, "signs": "differ, but only by RPBE's"}, "rates": {"about": "By transition-state theory, at kT/h over the highest in free energy of the top and the two sides, with no tunnelling, diffusion or count of equivalent paths. Where two fragments meet, a constant is per site, and is to be multiplied by both coverages. The adsorbate's atoms vibrate harmonically on a rigid slab, with imaginary modes and those under 50 cm⁻¹ raised to that, which understates the entropy of what is loosely bound.", "°C": [200, 300, 400], "forward": {"rev-vdW-DF2_zero_point_change_to_the_top_eV": -0.06, "rev-vdW-DF2_prefactor_over_the_top_at_300_°C_per_s": "1.7e+13", "log10_rate_constant_per_s": {"rev-vdW-DF2": [2.6, 4.5, 5.8], "r²SCAN+rVV10": [2.2, 4.1, 5.5], "optB88-vdW": [2.8, 4.6, 6.0], "RPBE": [5.4, 6.8, 7.8], "range": [3.2, 2.7, 2.3], "range_without_RPBE": [0.6, 0.5, 0.5]}}, "backward": {"rev-vdW-DF2_zero_point_change_to_the_top_eV": -0.01, "rev-vdW-DF2_prefactor_over_the_top_at_300_°C_per_s": "2.1e+11", "log10_rate_constant_per_s": {"rev-vdW-DF2": [3.7, 5.0, 6.0], "r²SCAN+rVV10": [2.9, 4.4, 5.4], "optB88-vdW": [3.9, 5.1, 6.1], "RPBE": [1.1, 2.8, 4.1], "range": [2.8, 2.3, 2.0], "range_without_RPBE": [1.0, 0.7, 0.7]}}}, "in_rev-vdW-DF2": {"apart": {"Hf(CH3O)(MeCp)2*": "Hf to 4 Hf and 1 N; C to 1 Hf (×2); H to 1 Hf (×2); O to 1 Hf", "Hf(MeCp)2*": "Hf to 4 Hf and 1 N; C to 1 Hf (×2); H to 1 Hf (×2)", "CH3O*": "O to 1 Hf"}, "along_the_path": {"before": {"eV_against_the_top_on_the_structures_mesh": -0.88, "parting_Hf1–O32_Å": 2.21, "bonded": "Hf to 4 Hf and 1 N; C to 1 Hf (×2); H to 1 Hf (×2); O to 1 Hf"}, "top": {"eV_against_the_top_on_the_structures_mesh": 0.0, "parting_Hf1–O32_Å": 3.56, "bonded": "Hf to 4 Hf and 1 N; C to 1 Hf (×2); H to 1 Hf (×2); O to 1 Hf"}, "after": {"eV_against_the_top_on_the_structures_mesh": -0.86, "parting_Hf1–O32_Å": 5.16, "bonded": "Hf to 4 Hf and 1 N; C to 1 Hf (×2); H to 1 Hf (×2); O to 1 Hf"}}, "at_the_top": {"bonds_to_the_slab_Å": {"Hf1–N(s)": [2.22], "Hf1–Hf(s)": [3.13, 3.31, 3.38, 3.48], "C9–Hf(s)": [2.56], "H10–Hf(s)": [2.21], "C24–Hf(s)": [2.49], "H25–Hf(s)": [2.25], "O32–Hf(s)": [2.11]}, "own_bonds_Å": {"Hf1–C6": 2.66, "C2–C6": 1.5, "Hf1–C7": 2.59, "C6–C7": 1.41, "Hf1–C9": 2.49, "C7–C9": 1.43, "Hf1–C11": 2.5, "C9–C11": 1.45, "Hf1–C13": 2.6, "C6–C13": 1.43, "C11–C13": 1.41, "Hf1–C19": 2.71, "C15–C19": 1.5, "Hf1–C20": 2.67, "C19–C20": 1.42, "Hf1–C22": 2.42, "C20–C22": 1.41, "Hf1–C24": 2.35, "C22–C24": 1.47, "Hf1–C26": 2.48, "C19–C26": 1.41, "C24–C26": 1.47, "C28–O32": 1.4}, "bader_charge_e": -0.8, "bader_charges_e": {"Hf1": 1.49, "C2": 0.04, "C6": -0.1, "C7": -0.15, "C9": -0.36, "C11": -0.18, "C13": -0.14, "C15": 0.03, "C19": -0.08, "C20": -0.1, "C22": -0.21, "C24": -0.43, "C26": -0.2, "C28": 0.55, "O32": -1.19}, "work_function_eV": {"clean": 2.87, "with_it": 2.7}, "d_band_centre_of_the_bonded_atoms_when_clean_eV": 1.44, "largest_move_of_a_slab_atom_Å": 0.26, "wavenumbers_cm-1": "106i 41 46 57 80 89 107 112 117 127 140 153 159 162 164 188 199 221 236 260 270 279 324 329 341 354 371 575 581 587 591 625 628 704 707 714 773 780 818 837 849 864 888 914 928 944 959 981 999 1002 1014 1017 1032 1035 1043 1056 1110 1141 1174 1195 1211 1231 1261 1316 1351 1357 1358 1362 1370 1379 1390 1422 1431 1432 1439 1451 1455 1478 1490 2722 2871 2872 2902 2903 2929 2943 2976 2993 3013 3020 3127 3133 3133 3144 3147 3158", "structure_Å": "Hf1 0.00 0.00 2.36; C2 1.84 0.85 5.54; H3 1.58 1.87 5.25; H4 2.89 0.86 5.89; H5 1.22 0.56 6.40; C6 1.70 -0.12 4.41; C7 2.45 -0.09 3.22; H8 3.13 0.70 2.92; C9 2.15 -1.27 2.46; H10 2.91 -1.75 1.83; C11 1.17 -2.04 3.20; H12 0.83 -3.04 2.95; C13 0.93 -1.33 4.40; H14 0.27 -1.65 5.20; C15 -2.26 -1.44 5.10; H16 -1.76 -1.37 6.07; H17 -3.35 -1.49 5.29; H18 -1.98 -2.39 4.62; C19 -1.95 -0.27 4.23; C20 -1.21 0.89 4.57; H21 -0.71 1.04 5.52; C22 -1.18 1.79 3.48; H23 -0.84 2.82 3.50; C24 -2.01 1.21 2.42; H25 -2.75 1.87 1.92; C26 -2.42 -0.12 2.90; H27 -3.15 -0.76 2.42; C28 2.13 3.64 2.86; H29 2.02 4.64 2.37; H30 1.20 3.46 3.44; H31 2.96 3.73 3.59; O32 2.37 2.62 1.95; Hf(s) -1.02 -1.76 -0.02; Hf(s) 1.41 2.25 0.11; Hf(s) 2.13 -0.95 -0.08; Hf(s) -1.77 1.43 -0.05; N(s) 0.20 0.26 0.16"}}, "notes": ["Whatever has over nine atoms other than H is in a wider cell than the rest. Each energy is taken against its own cell's clean slab."], "run_times": ["a search for a fragment's poses with the learned potential PET-MAD (152 atoms): 2,081 s on 16 vCPUs (Intel Xeon).", "a search for a step's saddles with the learned potential PET-MAD (152 atoms): 4,031 s on 16 vCPUs (Intel Xeon).", "rev-vdW-DF2 search for a saddle and its ends in our DFT code, with the learned potential PET-MAD choosing the steps, 2 runs (152 atoms): 2,253 to 4,380 s each on 16 vCPUs (AMD EPYC, Intel Xeon).", "rev-vdW-DF2 relaxation of a slab in our DFT code (120 atoms): 125 s on 16 vCPUs (AMD EPYC).", "a run of our DFT code that needed more memory, 2 runs (120 to 152 atoms): 345 to 438 s each on 16 vCPUs (AMD EPYC).", "rev-vdW-DF2 single point on a slab in our DFT code, with a search for lower electronic states, 2 runs (120 to 152 atoms): 785 to 1,102 s each on 32 vCPUs (AMD EPYC, Intel Xeon).", "r²SCAN+rVV10 single point on a slab in our DFT code, with a search for lower electronic states, 2 runs (120 to 152 atoms): 994 to 1,193 s each on 16 vCPUs (Intel Xeon).", "optB88-vdW single point on a slab in our DFT code, with a search for lower electronic states, 2 runs (120 to 152 atoms): 233 to 323 s each on 16 vCPUs (AMD EPYC, Intel Xeon).", "RPBE single point on a slab in our DFT code, with a search for lower electronic states, 2 runs (120 to 152 atoms): 226 to 310 s each on 16 vCPUs (AMD EPYC, Intel Xeon).", "rev-vdW-DF2 single point on a slab in our DFT code, with a search for lower electronic states (120 atoms): 122 s on 16 vCPUs (AMD EPYC).", "searches for saddles and their ends with a learned potential, and not DFT (152 atoms): 25 s on one shared H100.", "rev-vdW-DF2 force constants of an adsorbate by finite differences in our DFT code, 6 runs (152 atoms): 1,445 to 2,767 s each on 16 vCPUs (AMD EPYC, Intel Xeon)."]}